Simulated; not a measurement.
{"formula": "Cu2In2SiS6", "space_group": "Cc", "property": "Seebeck coefficient against doping and temperature", "of": {"carriers": "electrons"}, "method": {"name": "Boltzmann equation at a constant relaxation time, on HSE06's bands with spin–orbit coupling, as our own script fitted them to its levels and r²SCAN's", "program": "The DFT code and BoltzTraP2 26.3.1", "known_error": "In our tests on 16 doped crystals with gaps under 1 eV in r²SCAN, it missed 66 measured coefficients by 20 μV/K in the median, and nine in ten by under 70."}, "notes": ["BoltzTraP2 interpolated the bands from 128 k-points that symmetry leaves distinct, and misses further points near the edges by about 2 meV.", "Each mass is that of one parabolic band with as many electrons and the same conductivity or Seebeck coefficient.", "The values without an axis are for grains of all orientations side by side. In so low a symmetry the axes are the conductivity's principal ones, which are found anew at each doping and temperature.", "While one sign of carrier conducts, the coefficient depends on how the relaxation time changes with energy, and not on its length. The second set of values has scattering in proportion to the density of states, which in doped crystals missed measurements by more, nearly always falling short, and sometimes had the wrong sign.", "The highest power factor is sought among the dopings of 10¹⁷ to 10²¹ per cm³ that give the coefficient the carriers' own sign, and leave the Fermi level within 0.5 eV of the gap.", "Doping only moves the Fermi level in the static crystal's bands, which is crude at 10²¹ per cm³. Phonon drag and polarons are left out, and whether the crystal can be so doped or so heated isn't calculated.", "The remaining notes are on the crystal's structure and ground state.", "r²SCAN puts Cu's and Ag's filled d levels too high, so such a compound's gap is typically 0.6 to 1.1 eV too narrow, and can close."], "caution": "Some of these results are doubtful; see the notes after them.", "structure": {"cell": {"a": 11.919, "b": 6.812, "c": 12.011, "beta": 110.34}, "sites": [["Cu", "4a", 0, 0.1156, 0], ["Cu", "4a", 0.2008, 0.2714, 0.6548], ["In", "4a", 0.0167, 0.3814, 0.3053], ["In", "4a", 0.3416, 0.0711, 0.9984], ["Si", "4a", 0.267, 0.2407, 0.2401], ["S", "4a", 0.0196, 0.2276, 0.4967], ["S", "4a", 0.1906, 0.2607, 0.0536], ["S", "4a", 0.1947, 0.0119, 0.7912], ["S", "4a", 0.2143, 0.5, 0.3048], ["S", "4a", 0.3824, 0.2496, 0.6087], ["S", "4a", 0.4546, 0.242, 0.3069]], "relaxed_in": "r²SCAN", "starting_structure": "a calculated one from the Materials Project"}, "values": {"net_doping_per_cm3": [1e+18, 1e+19, 1e+20, 1e+21], "seebeck_coefficient_microvolt_per_K": {"300 K": [-315, -138, -38, null], "600 K": [-407, -217, -75, null], "900 K": [-463, -270, -108, null]}, "seebeck_coefficient_with_scattering_by_density_of_states_microvolt_per_K": {"300 K": [-262, -97, -15, null], "600 K": [-351, -164, -34, null], "900 K": [-403, -211, -55, null]}, "seebeck_coefficient_by_axis_microvolt_per_K": {"best conducting": {"300 K": [-314, -137, -38, null], "600 K": [-406, -217, -75, null], "900 K": [-463, -269, -107, null]}, "second": {"300 K": [-316, -138, -39, null], "600 K": [-408, -218, -76, null], "900 K": [-464, -271, -108, null]}, "third": {"300 K": [-315, -138, -38, null], "600 K": [-407, -217, -74, null], "900 K": [-463, -270, -108, null]}}, "conductivity_over_relaxation_time_1e18_per_ohm_m_s": {"300 K": [0.11, 1.0, 8.4, null], "600 K": [0.1, 0.98, 8.1, null], "900 K": [0.092, 0.91, 7.8, null]}, "conductivity_over_relaxation_time_by_axis_1e18_per_ohm_m_s": {"best conducting": {"300 K": [0.12, 1.1, 9.1, null], "600 K": [0.11, 1.1, 8.9, null], "900 K": [0.1, 0.99, 8.4, null]}, "second": {"300 K": [0.11, 1.0, 8.4, null], "600 K": [0.099, 0.97, 8.1, null], "900 K": [0.092, 0.9, 7.8, null]}, "third": {"300 K": [0.099, 0.95, 7.6, null], "600 K": [0.091, 0.89, 7.4, null], "900 K": [0.084, 0.83, 7.0, null]}}, "undoped_seebeck_coefficient_microvolt_per_K": {"900 K": -774}, "undoped_seebeck_coefficient_with_scattering_by_density_of_states_microvolt_per_K": {"900 K": -926}, "undoped_seebeck_coefficient_by_axis_microvolt_per_K": {"best conducting": {"900 K": -849}, "second": {"900 K": -792}, "third": {"900 K": -672}}, "undoped_conductivity_over_relaxation_time_1e18_per_ohm_m_s": {"900 K": 0.00022}, "undoped_conductivity_over_relaxation_time_by_axis_1e18_per_ohm_m_s": {"best conducting": {"900 K": 0.00023}, "second": {"900 K": 0.00021}, "third": {"900 K": 0.00021}}, "undoped_carriers_of_each_sign_per_cm3": {"900 K": 2100000000000000.0}, "fermi_level_above_the_conduction_band_bottom_eV": {"300 K": [-0.03, 0.06, 0.27, null], "600 K": [-0.11, 0.02, 0.26, null], "900 K": [-0.22, -0.03, 0.24, null]}, "conductivity_mass_in_electron_masses": {"300 K": [0.26, 0.27, 0.34, null], "600 K": [0.28, 0.29, 0.35, null], "900 K": [0.31, 0.31, 0.36, null]}, "seebeck_mass_in_electron_masses": {"300 K": [0.25, 0.25, 0.28, null], "600 K": [0.26, 0.26, 0.28, null], "900 K": [0.26, 0.27, 0.28, null]}, "highest_power_factor_over_relaxation_time_1e10_W_per_m_K2_s": {"300 K": 2.0, "600 K": 5.4, "900 K": 9.4}, "doping_at_that_power_factor_per_cm3": {"300 K": 1e+19, "600 K": 3e+19, "900 K": 6e+19}, "seebeck_coefficient_at_that_power_factor_microvolt_per_K": {"300 K": -135, "600 K": -135, "900 K": -142}, "gap_of_these_bands_eV": 1.69}, "ground_state": {"method": "r²SCAN", "program": "dft", "energy_above_hull_meV_per_atom": 47, "magnetic_order": "none"}, "notes_on_the_results": {"notes": ["The bands are r²SCAN's, corrected by a fit to HSE06's own levels at 36 k-points. Near the edges the fit misses a point that is left out of it by about 7 meV, on average.", "The bands have a gap of 1.69 eV, against a gap of 0.77 eV in r²SCAN with spin–orbit coupling.", "Within 0.3 eV of their bottom, the conduction bands have minima at Γ (one valley). Near the valence band's top the fit misses one of HSE06's own levels by 26 meV.", "The undoped values hang on the gap, and the coefficient above all on the assumption that electrons and holes have the same relaxation time. At 900 K they hold only for a perfect crystal, since a real one's defects can outnumber so few carriers. At 900 K the coefficient can be tens of μV/K off, since the sums count no state over 18 kT from the Fermi level. At 300 and 600 K the gap is too wide for the sums to give them.", "A null Seebeck coefficient at one doping is where the Fermi level would lie over 0.5 eV beyond the gap, which wasn't calculated."]}, "run_times": {"this_property": ["r²SCAN+SOC single point with band energies, 7 runs (22 atoms, 50 k-points): from 40 s (bands at 6 k-points) to 80 s (bands at 39 k-points) on 16 vCPUs, summing to 6.3 min.", "Gaussian-process model of a hybrid's correction to the bands, 3 runs: 2 s each on 4 vCPUs (AMD EPYC), summing to 6 s.", "HSE06+SOC single point with band energies, 5 runs (22 atoms, 15 k-points, bands at 6 k-points, light settings): 2.5 to 3.4 min each on 32 vCPUs (AMD EPYC), summing to 15 min.", "BoltzTraP2, band interpolation and Boltzmann transport (22 atoms, 34 bands, 128 irreducible k-points): 8 s on 4 vCPUs (AMD EPYC).", "BoltzTraP2, band interpolation and search for valleys (22 atoms, 34 bands, 128 irreducible k-points): 3 s on 4 vCPUs (AMD EPYC).", "Together these used 9.7 vCPU-hours."]}}